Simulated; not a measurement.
{"series": "Guests on Al's site in Al2O3 (R-3c)", "what_changes": "the guest", "about": "These values are gathered from the members' own records, and the series may have further members that aren't given here. A pair of members is compared in the methods that have both. The methods disagree on it if two put it in opposite orders, each by more than any stated margin, and it's otherwise too close to tell if one is within that margin. Signs are counted likewise. A percentage is null where the mean size is within the margin. Agreement between methods doesn't show that they're right.", "quantities": [{"quantity": "the donor level, at which it stops being positive, in eV below the conduction-band bottom", "methods_and_checks": ["Each member is one guest atom in a supercell at one k-point, corrected for the cell's size, and usually by a larger cell in r²SCAN, which in narrow gaps has four. With VASP its structures were searched for in PBEsol and relaxed in r²SCAN, with rVV10 where that is named. The hybrids HSE06 and DD-RSH-CAM, in our DFT code, start mainly from those and from each other's, and r²SCAN's levels are set against HSE06's band edges, so the three aren't independent. Spin–orbit coupling is left out. Where an element has several sites, members may be on different ones. A value that isn't settled is left out, and the members' own records have further doubts. On 104 measured levels r²SCAN was 14% of the gap off on average, which passed our mark. It missed on 3d metals on a site and in Ge. On 105 measured levels HSE06 was 13% of the gap off on average, which passed our mark. It missed on 3d metals on a site, on interstitials and in Ge. On 98 measured levels DD-RSH-CAM was 16% of the gap off on average, which passed our mark. It missed on 3d metals on a site, on interstitials, in Ge, on single acceptors, on interstitial hydrogen and on 3d metals. The tests of the method as it's run here weren't blind: the calculation, and our rules for which values count, were refined after results on those cases had been seen, though nothing was fitted to them. In earlier blind tests against measurement, all three passed our mark on hydrogen and missed it on single donors, and r²SCAN passed it on 3d metals and missed it on single acceptors. A level in the gap is never negative, so the tally of signs says nothing here."], "members": [{"member": "Li", "note": "None is counted, though there may be one, in r²SCAN. It was also given starting structures that our other runs suggested, which other members may have lacked.", "HSE06": 7.3, "DD-RSH-CAM": 7.91}, {"member": "Be", "note": "It isn't settled in r²SCAN. In DD-RSH-CAM a state came from a start with a further trapped hole, which r²SCAN wasn't given.", "HSE06": 7.3, "DD-RSH-CAM": 7.71}, {"member": "B", "note": "It rests on a trapped carrier's orbital in r²SCAN.", "r²SCAN": 6.24, "HSE06": 7.19, "DD-RSH-CAM": 7.6}, {"member": "C", "r²SCAN": 3.6, "HSE06": 3.36, "DD-RSH-CAM": 3.79}, {"member": "Na", "note": "None is counted, though there may be one, in each method. In HSE06 and DD-RSH-CAM a state came from a start with a further trapped hole, which r²SCAN wasn't given."}, {"member": "Mg", "note": "None is counted, though there may be one, in r²SCAN.", "HSE06": 7.68, "DD-RSH-CAM": 8.4}, {"member": "Si", "note": "It is (+1/−1) in HSE06 and DD-RSH-CAM. It isn't settled in r²SCAN. It was also given starting structures that our other runs suggested, which other members may have lacked.", "HSE06": 1.09, "DD-RSH-CAM": 1.68}, {"member": "P", "note": "It is (+2/0) in each method. It was also given starting structures that our other runs suggested, which other members may have lacked.", "r²SCAN": 3.37, "HSE06": 3.38, "DD-RSH-CAM": 3.93}, {"member": "K", "note": "None is counted, though there may be one, in r²SCAN. In HSE06 a state came from a start with a further trapped hole, which r²SCAN wasn't given.", "HSE06": 6.63, "DD-RSH-CAM": 7.39}, {"member": "Ca", "note": "None is counted, though there may be one, in r²SCAN. It was also given starting structures that our other runs suggested, which other members may have lacked.", "HSE06": 7.54, "DD-RSH-CAM": 8.01}, {"member": "Sc", "note": "None was found in r²SCAN. It isn't settled in HSE06 and DD-RSH-CAM."}, {"member": "V", "r²SCAN": 5.05, "HSE06": 5.45, "DD-RSH-CAM": 6.73}, {"member": "Cr", "r²SCAN": 6.14, "HSE06": 6.62, "DD-RSH-CAM": 8.08}, {"member": "Mn", "note": "It isn't settled in DD-RSH-CAM.", "r²SCAN": 4.82, "HSE06": 5.43}, {"member": "Fe", "r²SCAN": 6.23, "HSE06": 6.98, "DD-RSH-CAM": 8.46}, {"member": "Co", "note": "It is (+2/0) in DD-RSH-CAM. It has no larger supercell.", "r²SCAN": 6.5, "HSE06": 7.01, "DD-RSH-CAM": 8.68}, {"member": "Cu", "r²SCAN": 7.07, "HSE06": 7.78, "DD-RSH-CAM": 8.48}, {"member": "Zn", "note": "None is counted, though there may be one, in r²SCAN.", "HSE06": 7.51, "DD-RSH-CAM": 8.04}, {"member": "Ga", "note": "None was found in r²SCAN. It isn't settled in HSE06 and DD-RSH-CAM."}, {"member": "Ge", "note": "It is (+1/−1) in each method.", "r²SCAN": 2.47, "HSE06": 2.51, "DD-RSH-CAM": 2.93}, {"member": "As", "note": "It is (+2/0) in each method.", "r²SCAN": 4.44, "HSE06": 4.42, "DD-RSH-CAM": 4.77}, {"member": "Sr", "note": "None is counted, though there may be one, in r²SCAN.", "HSE06": 7.05, "DD-RSH-CAM": 7.67}, {"member": "Y", "note": "It rests on a trapped carrier's orbital in r²SCAN.", "r²SCAN": 6.91, "HSE06": 7.75, "DD-RSH-CAM": 8.28}, {"member": "Zr", "r²SCAN": 1.85, "HSE06": 2.0, "DD-RSH-CAM": 2.64}, {"member": "Nb", "note": "It was also given starting structures that our other runs suggested, which other members may have lacked.", "r²SCAN": 3.25, "HSE06": 3.41, "DD-RSH-CAM": 4.17}, {"member": "Mo", "r²SCAN": 4.5, "HSE06": 4.69, "DD-RSH-CAM": 5.56}, {"member": "Ru", "r²SCAN": 5.12, "HSE06": 5.44, "DD-RSH-CAM": 6.26}, {"member": "Rh", "r²SCAN": 6.16, "HSE06": 6.52, "DD-RSH-CAM": 7.46}, {"member": "Pd", "r²SCAN": 4.9, "HSE06": 5.2, "DD-RSH-CAM": 6.21}, {"member": "Ag", "note": "It was also given starting structures that our other runs suggested, which other members may have lacked.", "r²SCAN": 6.33, "HSE06": 6.73, "DD-RSH-CAM": 7.94}, {"member": "In", "note": "None is counted, though there may be one, in r²SCAN. It isn't settled in HSE06 and DD-RSH-CAM."}, {"member": "Sn", "note": "It is (+1/−1) in each method.", "r²SCAN": 2.21, "HSE06": 2.3, "DD-RSH-CAM": 2.73}, {"member": "Sb", "note": "It is (+2/0) in each method. It was also given starting structures that our other runs suggested, which other members may have lacked.", "r²SCAN": 3.88, "HSE06": 3.93, "DD-RSH-CAM": 4.33}, {"member": "Ba", "note": "None is counted, though there may be one, in r²SCAN.", "HSE06": 6.85, "DD-RSH-CAM": 7.42}, {"member": "La", "note": "It rests on a trapped carrier's orbital in r²SCAN.", "r²SCAN": 6.61, "HSE06": 7.41, "DD-RSH-CAM": 8.01}, {"member": "Ce", "r²SCAN": 3.87, "HSE06": 4.27, "DD-RSH-CAM": 4.84}, {"member": "Gd", "note": "It rests on a trapped carrier's orbital in r²SCAN. Its 4f electrons are held in the core.", "r²SCAN": 6.84, "HSE06": 7.64, "DD-RSH-CAM": 8.18}, {"member": "Er", "note": "It rests on a trapped carrier's orbital in r²SCAN. Its 4f electrons are held in the core.", "r²SCAN": 6.95, "HSE06": 7.74, "DD-RSH-CAM": 8.23}, {"member": "Hf", "r²SCAN": 1.24, "HSE06": 1.36, "DD-RSH-CAM": 1.92}, {"member": "Ta", "note": "It was also given starting structures that our other runs suggested, which other members may have lacked.", "r²SCAN": 2.51, "HSE06": 2.62, "DD-RSH-CAM": 3.3}, {"member": "W", "note": "It was also given starting structures that our other runs suggested, which other members may have lacked.", "r²SCAN": 3.76, "HSE06": 3.85, "DD-RSH-CAM": 4.63}, {"member": "Re", "note": "It was also given starting structures that our other runs suggested, which other members may have lacked.", "r²SCAN": 3.31, "HSE06": 3.41, "DD-RSH-CAM": 4.01}, {"member": "Pt", "note": "It was also given starting structures that our other runs suggested, which other members may have lacked.", "r²SCAN": 3.93, "HSE06": 4.06, "DD-RSH-CAM": 4.91}, {"member": "Pb", "r²SCAN": 4.0, "HSE06": 3.99, "DD-RSH-CAM": 4.45}, {"member": "Bi", "note": "It was also given starting structures that our other runs suggested, which other members may have lacked.", "r²SCAN": 5.23, "HSE06": 5.34, "DD-RSH-CAM": 5.89}], "agreement": {"margin": 0.05, "all methods": {"on_each_member's_sign": {"agree": 41, "disagree": 0}, "on_each_pair's_order": {"agree": 728, "disagree": 58, "too_close_to_tell": 25}}, "DD-RSH-CAM against HSE06": {"on_each_member's_sign": {"agree": 40, "disagree": 0}, "on_each_pair's_order": {"agree": 710, "disagree": 44, "too_close_to_tell": 26}, "mean_difference": 0.708, "mean_absolute_difference_as_percent_of_the_mean_size": 13.3, "mean_absolute_difference_in_changes_between_members_as_percent_of_their_mean_size": 13.9}, "r²SCAN against HSE06": {"on_each_member's_sign": {"agree": 32, "disagree": 0}, "on_each_pair's_order": {"agree": 468, "disagree": 10, "too_close_to_tell": 18}, "mean_difference": -0.328, "mean_absolute_difference_as_percent_of_the_mean_size": 6.9, "mean_absolute_difference_in_changes_between_members_as_percent_of_their_mean_size": 15.9}}}, {"quantity": "the acceptor level, at which it turns negative, in eV above the valence-band top", "methods_and_checks": ["Each member is one guest atom in a supercell at one k-point, corrected for the cell's size, and usually by a larger cell in r²SCAN, which in narrow gaps has four. With VASP its structures were searched for in PBEsol and relaxed in r²SCAN, with rVV10 where that is named. The hybrids HSE06 and DD-RSH-CAM, in our DFT code, start mainly from those and from each other's, and r²SCAN's levels are set against HSE06's band edges, so the three aren't independent. Spin–orbit coupling is left out. Where an element has several sites, members may be on different ones. A value that isn't settled is left out, and the members' own records have further doubts. On 104 measured levels r²SCAN was 14% of the gap off on average, which passed our mark. It missed on 3d metals on a site and in Ge. On 105 measured levels HSE06 was 13% of the gap off on average, which passed our mark. It missed on 3d metals on a site, on interstitials and in Ge. On 98 measured levels DD-RSH-CAM was 16% of the gap off on average, which passed our mark. It missed on 3d metals on a site, on interstitials, in Ge, on single acceptors, on interstitial hydrogen and on 3d metals. The tests of the method as it's run here weren't blind: the calculation, and our rules for which values count, were refined after results on those cases had been seen, though nothing was fitted to them. In earlier blind tests against measurement, all three passed our mark on hydrogen and missed it on single donors, and r²SCAN passed it on 3d metals and missed it on single acceptors. A level in the gap is never negative, so the tally of signs says nothing here."], "members": [{"member": "Li", "note": "It isn't settled in r²SCAN. It was also given starting structures that our other runs suggested, which other members may have lacked.", "HSE06": 1.18, "DD-RSH-CAM": 2.43}, {"member": "Be", "note": "It rests on a trapped carrier's orbital in r²SCAN. In DD-RSH-CAM a state came from a start with a further trapped hole, which r²SCAN wasn't given.", "r²SCAN": 2.12, "HSE06": 1.2, "DD-RSH-CAM": 2.66}, {"member": "B", "note": "It is (0/−2) in HSE06 and DD-RSH-CAM.", "r²SCAN": 7.03, "HSE06": 6.98, "DD-RSH-CAM": 8.4}, {"member": "C", "r²SCAN": 5.17, "HSE06": 5.02, "DD-RSH-CAM": 6.44}, {"member": "Na", "note": "It isn't settled in r²SCAN. In HSE06 and DD-RSH-CAM a state came from a start with a further trapped hole, which r²SCAN wasn't given.", "HSE06": 1.21, "DD-RSH-CAM": 2.56}, {"member": "Mg", "note": "It rests on a trapped carrier's orbital in r²SCAN.", "r²SCAN": 1.59, "HSE06": 0.7, "DD-RSH-CAM": 2.13}, {"member": "Si", "note": "It is (+1/−1) in HSE06 and DD-RSH-CAM. It isn't settled in r²SCAN. It was also given starting structures that our other runs suggested, which other members may have lacked.", "HSE06": 7.03, "DD-RSH-CAM": 8.31}, {"member": "P", "note": "It is (0/−2) in DD-RSH-CAM. It was also given starting structures that our other runs suggested, which other members may have lacked.", "r²SCAN": 6.05, "HSE06": 6.11, "DD-RSH-CAM": 7.44}, {"member": "K", "note": "It isn't settled in r²SCAN. In HSE06 a state came from a start with a further trapped hole, which r²SCAN wasn't given.", "HSE06": 1.77, "DD-RSH-CAM": 3.37}, {"member": "Ca", "note": "It rests on a trapped carrier's orbital in r²SCAN. It was also given starting structures that our other runs suggested, which other members may have lacked.", "r²SCAN": 1.85, "HSE06": 0.95, "DD-RSH-CAM": 2.19}, {"member": "Sc", "note": "It isn't settled in HSE06.", "r²SCAN": 7.78, "DD-RSH-CAM": 9.01}, {"member": "V", "r²SCAN": 5.22, "HSE06": 5.09, "DD-RSH-CAM": 6.23}, {"member": "Cr", "r²SCAN": 6.38, "HSE06": 5.93, "DD-RSH-CAM": 6.92}, {"member": "Mn", "note": "It isn't settled in DD-RSH-CAM.", "r²SCAN": 4.26, "HSE06": 3.87}, {"member": "Fe", "r²SCAN": 4.58, "HSE06": 4.22, "DD-RSH-CAM": 5.85}, {"member": "Co", "note": "It has no larger supercell.", "r²SCAN": 3.98, "HSE06": 3.23, "DD-RSH-CAM": 4.06}, {"member": "Cu", "r²SCAN": 3.21, "HSE06": 2.59, "DD-RSH-CAM": 3.34}, {"member": "Zn", "note": "It rests on a trapped carrier's orbital in r²SCAN.", "r²SCAN": 2.03, "HSE06": 1.02, "DD-RSH-CAM": 2.29}, {"member": "Ga", "note": "It is (0/−2) in r²SCAN and DD-RSH-CAM. It isn't settled in HSE06.", "r²SCAN": 7.59, "DD-RSH-CAM": 8.94}, {"member": "Ge", "note": "It is (+1/−1) in each method.", "r²SCAN": 5.64, "HSE06": 5.61, "DD-RSH-CAM": 7.06}, {"member": "As", "r²SCAN": 6.16, "HSE06": 6.06, "DD-RSH-CAM": 7.19}, {"member": "Sr", "note": "It rests on a trapped carrier's orbital in r²SCAN.", "r²SCAN": 2.16, "HSE06": 1.27, "DD-RSH-CAM": 2.51}, {"member": "Y", "note": "It is (0/−2) in DD-RSH-CAM. None was found in r²SCAN and HSE06.", "DD-RSH-CAM": 9.52}, {"member": "Zr", "r²SCAN": 7.45, "HSE06": 7.34, "DD-RSH-CAM": 8.61}, {"member": "Nb", "note": "It was also given starting structures that our other runs suggested, which other members may have lacked.", "r²SCAN": 6.27, "HSE06": 6.17, "DD-RSH-CAM": 7.4}, {"member": "Mo", "r²SCAN": 6.88, "HSE06": 6.67, "DD-RSH-CAM": 8.06}, {"member": "Ru", "r²SCAN": 4.54, "HSE06": 4.36, "DD-RSH-CAM": 5.56}, {"member": "Rh", "r²SCAN": 5.58, "HSE06": 5.35, "DD-RSH-CAM": 6.35}, {"member": "Pd", "r²SCAN": 3.91, "HSE06": 3.6, "DD-RSH-CAM": 4.33}, {"member": "Ag", "note": "It was also given starting structures that our other runs suggested, which other members may have lacked.", "r²SCAN": 3.29, "HSE06": 2.9, "DD-RSH-CAM": 3.85}, {"member": "In", "note": "It is (0/−2) in each method.", "r²SCAN": 7.52, "HSE06": 7.42, "DD-RSH-CAM": 8.85}, {"member": "Sn", "note": "It is (+1/−1) in each method.", "r²SCAN": 5.9, "HSE06": 5.82, "DD-RSH-CAM": 7.26}, {"member": "Sb", "note": "It was also given starting structures that our other runs suggested, which other members may have lacked.", "r²SCAN": 6.97, "HSE06": 6.81, "DD-RSH-CAM": 8.08}, {"member": "Ba", "note": "It rests on a trapped carrier's orbital in r²SCAN.", "r²SCAN": 2.5, "HSE06": 1.74, "DD-RSH-CAM": 2.93}, {"member": "La", "note": "None was found in r²SCAN and HSE06. None is counted, though there may be one, in DD-RSH-CAM."}, {"member": "Ce", "note": "None was found in r²SCAN. None is counted, though there may be one, in HSE06 and DD-RSH-CAM."}, {"member": "Gd", "note": "It is (0/−2) in DD-RSH-CAM. None was found in r²SCAN. None is counted, though there may be one, in HSE06. Its 4f electrons are held in the core.", "DD-RSH-CAM": 9.58}, {"member": "Er", "note": "It is (0/−2) in DD-RSH-CAM. None was found in r²SCAN and HSE06. Its 4f electrons are held in the core.", "DD-RSH-CAM": 9.5}, {"member": "Hf", "r²SCAN": 7.62, "HSE06": 7.39, "DD-RSH-CAM": 8.75}, {"member": "Ta", "note": "It was also given starting structures that our other runs suggested, which other members may have lacked.", "r²SCAN": 6.85, "HSE06": 6.75, "DD-RSH-CAM": 8.01}, {"member": "W", "note": "It was also given starting structures that our other runs suggested, which other members may have lacked.", "r²SCAN": 7.19, "HSE06": 7.14, "DD-RSH-CAM": 8.56}, {"member": "Re", "note": "It was also given starting structures that our other runs suggested, which other members may have lacked.", "r²SCAN": 6.1, "HSE06": 6.06, "DD-RSH-CAM": 7.39}, {"member": "Pt", "note": "It was also given starting structures that our other runs suggested, which other members may have lacked.", "r²SCAN": 4.88, "HSE06": 4.76, "DD-RSH-CAM": 5.69}, {"member": "Pb", "r²SCAN": 4.42, "HSE06": 4.3, "DD-RSH-CAM": 5.63}, {"member": "Bi", "note": "It was also given starting structures that our other runs suggested, which other members may have lacked.", "r²SCAN": 7.22, "HSE06": 7.04, "DD-RSH-CAM": 8.33}], "agreement": {"margin": 0.05, "all methods": {"on_each_member's_sign": {"agree": 40, "disagree": 0}, "on_each_pair's_order": {"agree": 730, "disagree": 19, "too_close_to_tell": 17}}, "HSE06 against DD-RSH-CAM": {"on_each_member's_sign": {"agree": 37, "disagree": 0}, "on_each_pair's_order": {"agree": 637, "disagree": 11, "too_close_to_tell": 18}, "mean_difference": -1.25, "mean_absolute_difference_as_percent_of_the_mean_size": 21.5, "mean_absolute_difference_in_changes_between_members_as_percent_of_their_mean_size": 8.8}, "r²SCAN against DD-RSH-CAM": {"on_each_member's_sign": {"agree": 35, "disagree": 0}, "on_each_pair's_order": {"agree": 569, "disagree": 15, "too_close_to_tell": 11}, "mean_difference": -0.933, "mean_absolute_difference_as_percent_of_the_mean_size": 15.1, "mean_absolute_difference_in_changes_between_members_as_percent_of_their_mean_size": 18.0}}}, {"quantity": "formation energy from the elements at 0 K, with the Fermi level in mid-gap, in eV", "methods_and_checks": ["The guest comes from its element at 0 K, and any atom that it replaces returns to its own, so no compound limits their chemical potentials. The Fermi level is in the middle of HSE06's gap, and each method has its own lowest charge there. The elements have r²SCAN's structures and magnetic orders in each method, but for weak moments and moves worth under 0.05 eV, and any change that r²SCAN found in a larger supercell is added in each. Unless it's noted otherwise, the r²SCAN and rev-vdW-DF2 values are VASP's, shifted by our DFT code's difference from it on single points in r²SCAN. The HSE06 value comes from the same code and supercells as its levels, with no dispersion forces. The rev-vdW-DF2 value comes from single points in VASP on r²SCAN's structures and spins, at each charge within 0.5 eV of the lowest in r²SCAN. HSE06's and rev-vdW-DF2's formation energies haven't been checked against measurements."], "members": [{"member": "Li", "note": "It was also given starting structures that our other runs suggested, which other members may have lacked.", "r²SCAN": 2.9, "HSE06": 2.69, "rev-vdW-DF2": 2.73}, {"member": "Be", "note": "In DD-RSH-CAM a state came from a start with a further trapped hole, which r²SCAN wasn't given.", "r²SCAN": 1.91, "HSE06": 1.81, "rev-vdW-DF2": 1.62}, {"member": "B", "r²SCAN": 3.66, "HSE06": 3.53, "rev-vdW-DF2": 3.37}, {"member": "C", "note": "The shift of VASP's values is 0.30 eV downwards.", "r²SCAN": 9.29, "rev-vdW-DF2": 8.76}, {"member": "Na", "note": "In HSE06 and DD-RSH-CAM a state came from a start with a further trapped hole, which r²SCAN wasn't given.", "r²SCAN": 4.64, "HSE06": 4.58, "rev-vdW-DF2": 4.72}, {"member": "Mg", "r²SCAN": 1.1, "HSE06": 1.08, "rev-vdW-DF2": 1.11}, {"member": "Si", "note": "It was also given starting structures that our other runs suggested, which other members may have lacked.", "r²SCAN": 2.06, "HSE06": 2.02, "rev-vdW-DF2": 1.9}, {"member": "P", "note": "It was also given starting structures that our other runs suggested, which other members may have lacked.", "r²SCAN": 6.51, "HSE06": 6.37, "rev-vdW-DF2": 6.2}, {"member": "K", "note": "In HSE06 a state came from a start with a further trapped hole, which r²SCAN wasn't given.", "r²SCAN": 8.06, "HSE06": 8.01, "rev-vdW-DF2": 7.88}, {"member": "Ca", "note": "It was also given starting structures that our other runs suggested, which other members may have lacked.", "r²SCAN": 2.49, "HSE06": 2.47, "rev-vdW-DF2": 2.41}, {"member": "Sc", "r²SCAN": -0.34, "rev-vdW-DF2": -0.22}, {"member": "V", "note": "HSE06's value rests on elemental V, and a hybrid is poorly suited to a metal with partly filled d bands.", "r²SCAN": 2.15, "HSE06": 1.26, "rev-vdW-DF2": 2.79}, {"member": "Cr", "note": "HSE06's value rests on elemental Cr, and a hybrid is poorly suited to a magnetic metal.", "r²SCAN": 2.4, "HSE06": 2.12, "rev-vdW-DF2": 3.0}, {"member": "Mn", "note": "The charge in mid-gap is 0 in r²SCAN, −1 in HSE06, 0 in rev-vdW-DF2. HSE06's value rests on elemental Mn, and a hybrid is poorly suited to a magnetic metal.", "r²SCAN": 3.61, "HSE06": 3.04, "rev-vdW-DF2": 4.17}, {"member": "Fe", "note": "HSE06's value rests on elemental Fe, and a hybrid is poorly suited to a magnetic metal.", "r²SCAN": 4.61, "HSE06": 3.9, "rev-vdW-DF2": 5.24}, {"member": "Co", "note": "The charge in mid-gap is −1 in r²SCAN, −1 in HSE06, 0 in rev-vdW-DF2. HSE06's value rests on elemental Co, and a hybrid is poorly suited to a magnetic metal. It has no larger supercell.", "r²SCAN": 5.11, "HSE06": 3.85, "rev-vdW-DF2": 5.32}, {"member": "Cu", "r²SCAN": 6.31, "HSE06": 5.87, "rev-vdW-DF2": 6.48}, {"member": "Zn", "r²SCAN": 4.1, "HSE06": 3.96, "rev-vdW-DF2": 4.18}, {"member": "Ga", "r²SCAN": 3.22, "rev-vdW-DF2": 3.28}, {"member": "Ge", "r²SCAN": 5.05, "HSE06": 5.01, "rev-vdW-DF2": 5.03}, {"member": "As", "r²SCAN": 8.11, "HSE06": 7.97, "rev-vdW-DF2": 7.41}, {"member": "Sr", "r²SCAN": 4.67, "HSE06": 4.58, "rev-vdW-DF2": 4.61}, {"member": "Y", "note": "HSE06's value rests on elemental Y, and a hybrid is poorly suited to a metal with partly filled d bands.", "r²SCAN": 1.14, "HSE06": 1.01, "rev-vdW-DF2": 1.28}, {"member": "Zr", "note": "HSE06's value rests on elemental Zr, and a hybrid is poorly suited to a metal with partly filled d bands.", "r²SCAN": 1.06, "HSE06": 0.99, "rev-vdW-DF2": 1.28}, {"member": "Nb", "note": "HSE06's value rests on elemental Nb, and a hybrid is poorly suited to a metal with partly filled d bands. It was also given starting structures that our other runs suggested, which other members may have lacked.", "r²SCAN": 4.04, "HSE06": 3.83, "rev-vdW-DF2": 4.3}, {"member": "Mo", "note": "HSE06's value rests on elemental Mo, and a hybrid is poorly suited to a metal with partly filled d bands.", "r²SCAN": 5.5, "HSE06": 5.14, "rev-vdW-DF2": 6.02}, {"member": "Ru", "note": "HSE06's value rests on elemental Ru, and a hybrid is poorly suited to a metal with partly filled d bands.", "r²SCAN": 7.08, "HSE06": 6.39, "rev-vdW-DF2": 7.29}, {"member": "Rh", "note": "HSE06's value rests on elemental Rh, and a hybrid is poorly suited to a metal with partly filled d bands.", "r²SCAN": 6.64, "HSE06": 6.03, "rev-vdW-DF2": 6.71}, {"member": "Pd", "note": "The charge in mid-gap is −1 in r²SCAN, −1 in HSE06, 0 in rev-vdW-DF2. HSE06's value rests on elemental Pd, and a hybrid is poorly suited to a metal with partly filled d bands.", "r²SCAN": 8.37, "HSE06": 7.9, "rev-vdW-DF2": 8.48}, {"member": "Ag", "note": "It was also given starting structures that our other runs suggested, which other members may have lacked.", "r²SCAN": 9.21, "HSE06": 8.94, "rev-vdW-DF2": 9.1}, {"member": "Cd", "note": "The shift of VASP's values is 0.24 eV downwards.", "r²SCAN": 6.29, "HSE06": 6.28, "rev-vdW-DF2": 6.41}, {"member": "In", "r²SCAN": 5.06, "HSE06": 5.17, "rev-vdW-DF2": 5.36}, {"member": "Sn", "r²SCAN": 5.89, "HSE06": 5.98, "rev-vdW-DF2": 5.99}, {"member": "Sb", "note": "The charge in mid-gap is +2 in r²SCAN, +2 in HSE06, 0 in rev-vdW-DF2. It was also given starting structures that our other runs suggested, which other members may have lacked.", "r²SCAN": 8.48, "HSE06": 8.58, "rev-vdW-DF2": 8.41}, {"member": "Ba", "r²SCAN": 7.56, "HSE06": 7.33, "rev-vdW-DF2": 7.29}, {"member": "La", "note": "HSE06's value rests on elemental La, and a hybrid is poorly suited to a metal with partly filled d bands.", "r²SCAN": 3.45, "HSE06": 3.28, "rev-vdW-DF2": 3.55}, {"member": "Ce", "note": "The charge in mid-gap is +1 in r²SCAN, 0 in HSE06, +1 in rev-vdW-DF2. HSE06's value rests on elemental Ce, and a hybrid is poorly suited to a metal with partly filled d bands.", "r²SCAN": 2.98, "HSE06": 2.21, "rev-vdW-DF2": 3.2}, {"member": "Gd", "note": "The shift of VASP's values is 0.27 eV upwards. The 4f electrons of Gd are held in the core, in the metal too, which may move all these values alike by some tenths of an eV. Its 4f electrons are held in the core.", "r²SCAN": 1.83, "HSE06": 1.82, "rev-vdW-DF2": 2.06}, {"member": "Er", "note": "The shift of VASP's values is 0.42 eV upwards. The 4f electrons of Er are held in the core, in the metal too, which may move all these values alike by some tenths of an eV. Its 4f electrons are held in the core.", "r²SCAN": 1.11, "HSE06": 1.15, "rev-vdW-DF2": 1.39}, {"member": "Hf", "note": "HSE06's value rests on elemental Hf, and a hybrid is poorly suited to a metal with partly filled d bands. The shift of VASP's values is 0.24 eV upwards.", "r²SCAN": 0.71, "HSE06": 0.75, "rev-vdW-DF2": 1.03}, {"member": "Ta", "note": "HSE06's value rests on elemental Ta, and a hybrid is poorly suited to a metal with partly filled d bands. The shift of VASP's values is 0.23 eV downwards. It was also given starting structures that our other runs suggested, which other members may have lacked.", "r²SCAN": 3.55, "HSE06": 3.6, "rev-vdW-DF2": 3.71}, {"member": "W", "note": "The shift of VASP's values is 0.24 eV downwards. It was also given starting structures that our other runs suggested, which other members may have lacked.", "r²SCAN": 6.55, "rev-vdW-DF2": 6.79}, {"member": "Re", "note": "HSE06's value rests on elemental Re, and a hybrid is poorly suited to a metal with partly filled d bands. The shift of VASP's values is 0.35 eV downwards. It was also given starting structures that our other runs suggested, which other members may have lacked.", "r²SCAN": 7.27, "HSE06": 7.01, "rev-vdW-DF2": 7.66}, {"member": "Pt", "note": "The charge in mid-gap is +1 in r²SCAN, 0 in HSE06, +1 in rev-vdW-DF2. HSE06's value rests on elemental Pt, and a hybrid is poorly suited to a metal with partly filled d bands. It was also given starting structures that our other runs suggested, which other members may have lacked.", "r²SCAN": 9.17, "HSE06": 9.03, "rev-vdW-DF2": 9.03}, {"member": "Pb", "note": "The charge in mid-gap is +1 in r²SCAN, +1 in HSE06, 0 in rev-vdW-DF2.", "r²SCAN": 9.36, "HSE06": 9.52, "rev-vdW-DF2": 9.32}, {"member": "Bi", "note": "It was also given starting structures that our other runs suggested, which other members may have lacked.", "r²SCAN": 9.11, "HSE06": 9.1, "rev-vdW-DF2": 8.87}], "agreement": {"margin": 0.1, "all methods": {"on_each_member's_sign": {"agree": 46, "disagree": 0}, "on_each_pair's_order": {"agree": 965, "disagree": 33, "too_close_to_tell": 37}}, "rev-vdW-DF2 against r²SCAN": {"on_each_member's_sign": {"agree": 46, "disagree": 0}, "on_each_pair's_order": {"agree": 985, "disagree": 12, "too_close_to_tell": 38}, "mean_difference": 0.0759, "mean_absolute_difference_as_percent_of_the_mean_size": 4.8, "mean_absolute_difference_in_changes_between_members_as_percent_of_their_mean_size": 10.1}, "HSE06 against r²SCAN": {"on_each_member's_sign": {"agree": 42, "disagree": 0}, "on_each_pair's_order": {"agree": 813, "disagree": 11, "too_close_to_tell": 37}, "mean_difference": -0.218, "mean_absolute_difference_as_percent_of_the_mean_size": 5.1, "mean_absolute_difference_in_changes_between_members_as_percent_of_their_mean_size": 10.3}}}, {"quantity": "its charge with the Fermi level in mid-gap", "methods_and_checks": ["Each member is one guest atom in a supercell at one k-point, corrected for the cell's size, and usually by a larger cell in r²SCAN, which in narrow gaps has four. With VASP its structures were searched for in PBEsol and relaxed in r²SCAN, with rVV10 where that is named. The hybrids HSE06 and DD-RSH-CAM, in our DFT code, start mainly from those and from each other's, and r²SCAN's levels are set against HSE06's band edges, so the three aren't independent. Spin–orbit coupling is left out. Where an element has several sites, members may be on different ones. A value that isn't settled is left out, and the members' own records have further doubts. On 104 measured levels r²SCAN was 14% of the gap off on average, which passed our mark. It missed on 3d metals on a site and in Ge. On 105 measured levels HSE06 was 13% of the gap off on average, which passed our mark. It missed on 3d metals on a site, on interstitials and in Ge. On 98 measured levels DD-RSH-CAM was 16% of the gap off on average, which passed our mark. It missed on 3d metals on a site, on interstitials, in Ge, on single acceptors, on interstitial hydrogen and on 3d metals. The tests of the method as it's run here weren't blind: the calculation, and our rules for which values count, were refined after results on those cases had been seen, though nothing was fitted to them. In earlier blind tests against measurement, all three passed our mark on hydrogen and missed it on single donors, and r²SCAN passed it on 3d metals and missed it on single acceptors. In the tallies, a charge of 0 or two equal charges count as too close to tell."], "members": [{"member": "Li", "note": "It was also given starting structures that our other runs suggested, which other members may have lacked.", "r²SCAN": -2.0, "HSE06": -2.0, "DD-RSH-CAM": -2.0}, {"member": "Be", "note": "In DD-RSH-CAM a state came from a start with a further trapped hole, which r²SCAN wasn't given.", "r²SCAN": -1.0, "HSE06": -1.0, "DD-RSH-CAM": -1.0}, {"member": "B", "r²SCAN": 0.0, "HSE06": 0.0, "DD-RSH-CAM": 0.0}, {"member": "C", "r²SCAN": 1.0, "DD-RSH-CAM": 1.0}, {"member": "Na", "note": "In HSE06 and DD-RSH-CAM a state came from a start with a further trapped hole, which r²SCAN wasn't given.", "r²SCAN": -2.0, "HSE06": -2.0, "DD-RSH-CAM": -2.0}, {"member": "Mg", "r²SCAN": -1.0, "HSE06": -1.0, "DD-RSH-CAM": -1.0}, {"member": "Si", "note": "It was also given starting structures that our other runs suggested, which other members may have lacked.", "r²SCAN": 1.0, "HSE06": 1.0, "DD-RSH-CAM": 1.0}, {"member": "P", "note": "It was also given starting structures that our other runs suggested, which other members may have lacked.", "r²SCAN": 2.0, "HSE06": 2.0, "DD-RSH-CAM": 2.0}, {"member": "K", "note": "In HSE06 a state came from a start with a further trapped hole, which r²SCAN wasn't given.", "r²SCAN": -2.0, "HSE06": -2.0, "DD-RSH-CAM": -2.0}, {"member": "Ca", "note": "It was also given starting structures that our other runs suggested, which other members may have lacked.", "r²SCAN": -1.0, "HSE06": -1.0, "DD-RSH-CAM": -1.0}, {"member": "Sc", "r²SCAN": 0.0, "DD-RSH-CAM": 0.0}, {"member": "V", "r²SCAN": 0.0, "HSE06": 0.0, "DD-RSH-CAM": 0.0}, {"member": "Cr", "r²SCAN": 0.0, "HSE06": 0.0, "DD-RSH-CAM": 0.0}, {"member": "Mn", "r²SCAN": 0.0, "HSE06": -1.0}, {"member": "Fe", "r²SCAN": 0.0, "HSE06": 0.0, "DD-RSH-CAM": 0.0}, {"member": "Co", "note": "It has no larger supercell.", "r²SCAN": -1.0, "HSE06": -1.0, "DD-RSH-CAM": -1.0}, {"member": "Cu", "r²SCAN": -1.0, "HSE06": -1.0, "DD-RSH-CAM": -1.0}, {"member": "Zn", "r²SCAN": -1.0, "HSE06": -1.0, "DD-RSH-CAM": -1.0}, {"member": "Ga", "r²SCAN": 0.0, "DD-RSH-CAM": 0.0}, {"member": "Ge", "r²SCAN": 1.0, "HSE06": 1.0, "DD-RSH-CAM": 1.0}, {"member": "As", "r²SCAN": 0.0, "HSE06": 0.0, "DD-RSH-CAM": 2.0}, {"member": "Sr", "r²SCAN": -1.0, "HSE06": -1.0, "DD-RSH-CAM": -1.0}, {"member": "Y", "r²SCAN": 0.0, "HSE06": 0.0, "DD-RSH-CAM": 0.0}, {"member": "Zr", "r²SCAN": 1.0, "HSE06": 1.0, "DD-RSH-CAM": 1.0}, {"member": "Nb", "note": "It was also given starting structures that our other runs suggested, which other members may have lacked.", "r²SCAN": 1.0, "HSE06": 1.0, "DD-RSH-CAM": 1.0}, {"member": "Mo", "r²SCAN": 0.0, "HSE06": 0.0, "DD-RSH-CAM": 0.0}, {"member": "Ru", "r²SCAN": 0.0, "HSE06": 0.0, "DD-RSH-CAM": 0.0}, {"member": "Rh", "r²SCAN": 0.0, "HSE06": 0.0, "DD-RSH-CAM": 0.0}, {"member": "Pd", "r²SCAN": -1.0, "HSE06": -1.0, "DD-RSH-CAM": -1.0}, {"member": "Ag", "note": "It was also given starting structures that our other runs suggested, which other members may have lacked.", "r²SCAN": -2.0, "HSE06": -2.0, "DD-RSH-CAM": -2.0}, {"member": "Cd", "r²SCAN": -1.0, "HSE06": -1.0, "DD-RSH-CAM": -1.0}, {"member": "In", "r²SCAN": 0.0, "HSE06": 0.0, "DD-RSH-CAM": 0.0}, {"member": "Sn", "r²SCAN": 1.0, "HSE06": 1.0, "DD-RSH-CAM": 1.0}, {"member": "Sb", "note": "It was also given starting structures that our other runs suggested, which other members may have lacked.", "r²SCAN": 2.0, "HSE06": 2.0, "DD-RSH-CAM": 2.0}, {"member": "Ba", "r²SCAN": -1.0, "HSE06": -1.0, "DD-RSH-CAM": -1.0}, {"member": "La", "r²SCAN": 0.0, "HSE06": 0.0, "DD-RSH-CAM": 0.0}, {"member": "Ce", "r²SCAN": 1.0, "HSE06": 0.0, "DD-RSH-CAM": 1.0}, {"member": "Gd", "note": "Its 4f electrons are held in the core.", "r²SCAN": 0.0, "HSE06": 0.0, "DD-RSH-CAM": 0.0}, {"member": "Er", "note": "Its 4f electrons are held in the core.", "r²SCAN": 0.0, "HSE06": 0.0, "DD-RSH-CAM": 0.0}, {"member": "Hf", "r²SCAN": 1.0, "HSE06": 1.0, "DD-RSH-CAM": 1.0}, {"member": "Ta", "note": "It was also given starting structures that our other runs suggested, which other members may have lacked.", "r²SCAN": 2.0, "HSE06": 2.0, "DD-RSH-CAM": 2.0}, {"member": "W", "note": "It was also given starting structures that our other runs suggested, which other members may have lacked.", "r²SCAN": 1.0}, {"member": "Re", "note": "It was also given starting structures that our other runs suggested, which other members may have lacked.", "r²SCAN": 1.0, "HSE06": 1.0, "DD-RSH-CAM": 1.0}, {"member": "Pt", "note": "It was also given starting structures that our other runs suggested, which other members may have lacked.", "r²SCAN": 1.0, "HSE06": 0.0, "DD-RSH-CAM": 1.0}, {"member": "Pb", "r²SCAN": 1.0, "HSE06": 1.0, "DD-RSH-CAM": 1.0}, {"member": "Bi", "note": "It was also given starting structures that our other runs suggested, which other members may have lacked.", "r²SCAN": 0.0, "HSE06": 0.0}], "agreement": {"all methods": {"on_each_member's_sign": {"agree": 26, "disagree": 0, "too_close_to_tell": 19}, "on_each_pair's_order": {"agree": 693, "disagree": 11, "too_close_to_tell": 280}}, "DD-RSH-CAM against r²SCAN": {"on_each_member's_sign": {"agree": 28, "disagree": 0, "too_close_to_tell": 15}, "on_each_pair's_order": {"agree": 675, "disagree": 11, "too_close_to_tell": 217}, "mean_difference": 0.0465, "mean_absolute_difference_as_percent_of_the_mean_size": 5.7, "mean_absolute_difference_in_changes_between_members_as_percent_of_their_mean_size": 7.7}, "HSE06 against r²SCAN": {"on_each_member's_sign": {"agree": 25, "disagree": 0, "too_close_to_tell": 17}, "on_each_pair's_order": {"agree": 619, "disagree": 0, "too_close_to_tell": 242}, "mean_difference": -0.0714, "mean_absolute_difference_as_percent_of_the_mean_size": 8.8, "mean_absolute_difference_in_changes_between_members_as_percent_of_their_mean_size": 11.3}}}, {"quantity": "the distance from the guest to its nearest atom at that charge, in Å", "methods_and_checks": ["It is VASP's, in the first supercell, after a search in PBEsol, and wasn't checked against measurement. Each functional relaxes from the last one's structure, and stops once it's predicted to gain under 8 meV more (16 in r²SCAN, after its first step), so distances may be a few hundredths of an Å off its own minimum, or still the last one's."], "members": [{"member": "Li", "note": "It was also given starting structures that our other runs suggested, which other members may have lacked.", "r²SCAN": 1.91}, {"member": "Be", "note": "In DD-RSH-CAM a state came from a start with a further trapped hole, which r²SCAN wasn't given.", "r²SCAN": 1.65}, {"member": "B", "r²SCAN": 1.42}, {"member": "C", "r²SCAN": 1.3}, {"member": "Na", "note": "In HSE06 and DD-RSH-CAM a state came from a start with a further trapped hole, which r²SCAN wasn't given.", "r²SCAN": 2.03}, {"member": "Mg", "r²SCAN": 1.94}, {"member": "Si", "note": "It was also given starting structures that our other runs suggested, which other members may have lacked.", "r²SCAN": 1.77}, {"member": "P", "note": "It was also given starting structures that our other runs suggested, which other members may have lacked.", "r²SCAN": 1.69}, {"member": "K", "note": "In HSE06 a state came from a start with a further trapped hole, which r²SCAN wasn't given.", "r²SCAN": 2.15}, {"member": "Ca", "note": "It was also given starting structures that our other runs suggested, which other members may have lacked.", "r²SCAN": 2.08}, {"member": "Sc", "r²SCAN": 1.98}, {"member": "V", "r²SCAN": 1.95}, {"member": "Cr", "r²SCAN": 1.94}, {"member": "Mn", "r²SCAN": 1.88}, {"member": "Fe", "r²SCAN": 1.9}, {"member": "Co", "note": "It has no larger supercell.", "r²SCAN": 1.96}, {"member": "Cu", "r²SCAN": 1.9}, {"member": "Zn", "r²SCAN": 1.93}, {"member": "Ga", "r²SCAN": 1.9}, {"member": "Ge", "r²SCAN": 1.85}, {"member": "As", "r²SCAN": 2.01}, {"member": "Sr", "r²SCAN": 2.14}, {"member": "Y", "r²SCAN": 2.06}, {"member": "Zr", "r²SCAN": 1.97}, {"member": "Nb", "note": "It was also given starting structures that our other runs suggested, which other members may have lacked.", "r²SCAN": 1.9}, {"member": "Mo", "r²SCAN": 2.04}, {"member": "Ru", "r²SCAN": 2.01}, {"member": "Rh", "r²SCAN": 2.01}, {"member": "Pd", "r²SCAN": 2.07}, {"member": "Ag", "note": "It was also given starting structures that our other runs suggested, which other members may have lacked.", "r²SCAN": 2.07}, {"member": "Cd", "r²SCAN": 2.05}, {"member": "In", "r²SCAN": 2.01}, {"member": "Sn", "r²SCAN": 1.96}, {"member": "Sb", "note": "It was also given starting structures that our other runs suggested, which other members may have lacked.", "r²SCAN": 1.92}, {"member": "Ba", "r²SCAN": 2.22}, {"member": "La", "r²SCAN": 2.13}, {"member": "Ce", "r²SCAN": 2.06}, {"member": "Gd", "note": "Its 4f electrons are held in the core.", "r²SCAN": 2.08}, {"member": "Er", "note": "Its 4f electrons are held in the core.", "r²SCAN": 2.04}, {"member": "Hf", "r²SCAN": 1.96}, {"member": "Ta", "note": "It was also given starting structures that our other runs suggested, which other members may have lacked.", "r²SCAN": 1.9}, {"member": "W", "note": "It was also given starting structures that our other runs suggested, which other members may have lacked.", "r²SCAN": 1.97}, {"member": "Re", "note": "It was also given starting structures that our other runs suggested, which other members may have lacked.", "r²SCAN": 1.99}, {"member": "Pt", "note": "It was also given starting structures that our other runs suggested, which other members may have lacked.", "r²SCAN": 2.0}, {"member": "Pb", "r²SCAN": 2.01}, {"member": "Bi", "note": "It was also given starting structures that our other runs suggested, which other members may have lacked.", "r²SCAN": 2.14}]}]}